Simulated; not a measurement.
{"series": "elimination from an adsorbed fragment, as the crystal changes (reaction: GeH₃* + H* → GeH₂* + H₂(g); face: (001)-2×1; cover of the other sites: H; site: the two atoms of one dimer)", "what_changes": "the crystal", "about": "These values are gathered from the members' own records, and the series may have further members that aren't given here. A pair of members is compared in the methods that have both. The methods disagree on it if two put it in opposite orders, each by more than any stated margin, and it's otherwise too close to tell if one is within that margin. Signs are counted likewise. A percentage is null where the mean size is within the margin. Agreement between methods doesn't show that they're right.", "quantities": [{"quantity": "the barrier from the lowest earlier minimum on the surface to the saddle, in eV", "methods_and_checks": [{"for": ["Ge, at the two atoms of one dimer (Ge–GeH₃ and Ge–H)"], "about": "Plane-wave PAW DFT on slabs in the DFT code, with no zero-point terms. A learned potential proposed the structures, r²SCAN+rVV10 converged them, and any other method is a single point on those. This sort of step hasn't been checked against measurements. Where 17 of our saddles' energies from the gas were set against experiments, mostly for small molecules on silicon and metals, r²SCAN+rVV10 was off by 0.38 eV on average (70% of their mean size), and too low in 16. On the same structures the error was 0.30 eV (55%) in rev-vdW-DF2, 0.28 eV (51%) in RPBE. RPBE has no dispersion term, so can put a state that dispersion binds, as it does a large adsorbed molecule, far too high. The methods' agreement is therefore also counted without it. A value “on a cluster” is a hybrid's on the slab, corrected to the named method on a cluster that is cut from it, and so isn't independent of that hybrid's."}, {"for": ["Si, at the two atoms of one dimer (Si–GeH₃ and Si–H)"], "about": "Plane-wave PAW DFT on slabs in the DFT code, with no zero-point terms. A learned potential proposed the structures, r²SCAN+rVV10 converged them, and any other method is a single point on those. This sort of step hasn't been checked against measurements. Where 17 of our saddles' energies from the gas were set against experiments, mostly for small molecules on silicon and metals, r²SCAN+rVV10 was off by 0.38 eV on average (70% of their mean size), and too low in 16. On the same structures the error was 0.30 eV (55%) in rev-vdW-DF2, 0.28 eV (51%) in RPBE. RPBE has no dispersion term, so can put a state that dispersion binds, as it does a large adsorbed molecule, far too high. The methods' agreement is therefore also counted without it."}], "members": [{"member": "Ge, at the two atoms of one dimer (Ge–GeH₃ and Ge–H)", "note": "Its own record lists a doubt.", "r²SCAN+rVV10": 2.09, "HSE06-D3(BJ)": 2.06, "rev-vdW-DF2": 1.66, "RPBE": 1.73, "ωB97M-V on a cluster": 2.25}, {"member": "Si, at the two atoms of one dimer (Si–GeH₃ and Si–H)", "note": "Its own record lists a doubt.", "r²SCAN+rVV10": 2.45, "HSE06-D3(BJ)": 2.47, "rev-vdW-DF2": 2.26, "RPBE": 2.29, "ωB97M-V": 2.82}], "agreement": {"margin": 0.03, "all methods but RPBE and ωB97M-V on a cluster": {"on_each_member's_sign": {"agree": 2, "disagree": 0}, "on_each_pair's_order": {"agree": 1, "disagree": 0}}, "all methods": {"on_each_member's_sign": {"agree": 2, "disagree": 0}, "on_each_pair's_order": {"agree": 1, "disagree": 0}}, "HSE06-D3(BJ) against r²SCAN+rVV10": {"on_each_member's_sign": {"agree": 2, "disagree": 0}, "on_each_pair's_order": {"agree": 1, "disagree": 0}, "mean_difference": -0.005, "mean_absolute_difference_as_percent_of_the_mean_size": 1.1, "mean_absolute_difference_in_changes_between_members_as_percent_of_their_mean_size": 13.9}, "rev-vdW-DF2 against r²SCAN+rVV10": {"on_each_member's_sign": {"agree": 2, "disagree": 0}, "on_each_pair's_order": {"agree": 1, "disagree": 0}, "mean_difference": -0.31, "mean_absolute_difference_as_percent_of_the_mean_size": 13.7, "mean_absolute_difference_in_changes_between_members_as_percent_of_their_mean_size": 66.7}, "RPBE against r²SCAN+rVV10": {"on_each_member's_sign": {"agree": 2, "disagree": 0}, "on_each_pair's_order": {"agree": 1, "disagree": 0}, "mean_difference": -0.26, "mean_absolute_difference_as_percent_of_the_mean_size": 11.5, "mean_absolute_difference_in_changes_between_members_as_percent_of_their_mean_size": 55.6}}}, {"quantity": "the largest rise on the whole way from the reactants to the products, any desorption included, in eV", "methods_and_checks": [{"for": ["Ge, at the two atoms of one dimer (Ge–GeH₃ and Ge–H)"], "about": "Plane-wave PAW DFT on slabs in the DFT code, with no zero-point terms. A learned potential proposed the structures, r²SCAN+rVV10 converged them, and any other method is a single point on those. This sort of step hasn't been checked against measurements. Where 17 of our saddles' energies from the gas were set against experiments, mostly for small molecules on silicon and metals, r²SCAN+rVV10 was off by 0.38 eV on average (70% of their mean size), and too low in 16. On the same structures the error was 0.30 eV (55%) in rev-vdW-DF2, 0.28 eV (51%) in RPBE. RPBE has no dispersion term, so can put a state that dispersion binds, as it does a large adsorbed molecule, far too high. The methods' agreement is therefore also counted without it. A value “on a cluster” is a hybrid's on the slab, corrected to the named method on a cluster that is cut from it, and so isn't independent of that hybrid's."}, {"for": ["Si, at the two atoms of one dimer (Si–GeH₃ and Si–H)"], "about": "Plane-wave PAW DFT on slabs in the DFT code, with no zero-point terms. A learned potential proposed the structures, r²SCAN+rVV10 converged them, and any other method is a single point on those. This sort of step hasn't been checked against measurements. Where 17 of our saddles' energies from the gas were set against experiments, mostly for small molecules on silicon and metals, r²SCAN+rVV10 was off by 0.38 eV on average (70% of their mean size), and too low in 16. On the same structures the error was 0.30 eV (55%) in rev-vdW-DF2, 0.28 eV (51%) in RPBE. RPBE has no dispersion term, so can put a state that dispersion binds, as it does a large adsorbed molecule, far too high. The methods' agreement is therefore also counted without it."}], "members": [{"member": "Ge, at the two atoms of one dimer (Ge–GeH₃ and Ge–H)", "note": "Its own record lists a doubt.", "r²SCAN+rVV10": 2.09, "HSE06-D3(BJ)": 2.06, "rev-vdW-DF2": 1.66, "RPBE": 1.73, "ωB97M-V on a cluster": 2.25}, {"member": "Si, at the two atoms of one dimer (Si–GeH₃ and Si–H)", "note": "Its own record lists a doubt.", "r²SCAN+rVV10": 2.45, "HSE06-D3(BJ)": 2.47, "rev-vdW-DF2": 2.33, "RPBE": 2.29, "ωB97M-V": 2.82}], "agreement": {"margin": 0.03, "all methods but RPBE and ωB97M-V on a cluster": {"on_each_member's_sign": {"agree": 2, "disagree": 0}, "on_each_pair's_order": {"agree": 1, "disagree": 0}}, "all methods": {"on_each_member's_sign": {"agree": 2, "disagree": 0}, "on_each_pair's_order": {"agree": 1, "disagree": 0}}, "HSE06-D3(BJ) against r²SCAN+rVV10": {"on_each_member's_sign": {"agree": 2, "disagree": 0}, "on_each_pair's_order": {"agree": 1, "disagree": 0}, "mean_difference": -0.005, "mean_absolute_difference_as_percent_of_the_mean_size": 1.1, "mean_absolute_difference_in_changes_between_members_as_percent_of_their_mean_size": 13.9}, "rev-vdW-DF2 against r²SCAN+rVV10": {"on_each_member's_sign": {"agree": 2, "disagree": 0}, "on_each_pair's_order": {"agree": 1, "disagree": 0}, "mean_difference": -0.275, "mean_absolute_difference_as_percent_of_the_mean_size": 12.1, "mean_absolute_difference_in_changes_between_members_as_percent_of_their_mean_size": 86.1}, "RPBE against r²SCAN+rVV10": {"on_each_member's_sign": {"agree": 2, "disagree": 0}, "on_each_pair's_order": {"agree": 1, "disagree": 0}, "mean_difference": -0.26, "mean_absolute_difference_as_percent_of_the_mean_size": 11.5, "mean_absolute_difference_in_changes_between_members_as_percent_of_their_mean_size": 55.6}}}, {"quantity": "the reaction energy, in eV", "methods_and_checks": [{"for": ["Ge, at the two atoms of one dimer (Ge–GeH₃ and Ge–H)"], "about": "Plane-wave PAW DFT on slabs in the DFT code, with no zero-point terms. A learned potential proposed the structures, r²SCAN+rVV10 converged them, and any other method is a single point on those. This sort of step hasn't been checked against measurements. Where 17 of our saddles' energies from the gas were set against experiments, mostly for small molecules on silicon and metals, r²SCAN+rVV10 was off by 0.38 eV on average (70% of their mean size), and too low in 16. On the same structures the error was 0.30 eV (55%) in rev-vdW-DF2, 0.28 eV (51%) in RPBE. RPBE has no dispersion term, so can put a state that dispersion binds, as it does a large adsorbed molecule, far too high. The methods' agreement is therefore also counted without it. A value “on a cluster” is a hybrid's on the slab, corrected to the named method on a cluster that is cut from it, and so isn't independent of that hybrid's."}, {"for": ["Si, at the two atoms of one dimer (Si–GeH₃ and Si–H)"], "about": "Plane-wave PAW DFT on slabs in the DFT code, with no zero-point terms. A learned potential proposed the structures, r²SCAN+rVV10 converged them, and any other method is a single point on those. This sort of step hasn't been checked against measurements. Where 17 of our saddles' energies from the gas were set against experiments, mostly for small molecules on silicon and metals, r²SCAN+rVV10 was off by 0.38 eV on average (70% of their mean size), and too low in 16. On the same structures the error was 0.30 eV (55%) in rev-vdW-DF2, 0.28 eV (51%) in RPBE. RPBE has no dispersion term, so can put a state that dispersion binds, as it does a large adsorbed molecule, far too high. The methods' agreement is therefore also counted without it."}], "members": [{"member": "Ge, at the two atoms of one dimer (Ge–GeH₃ and Ge–H)", "note": "Its own record lists a doubt.", "r²SCAN+rVV10": 1.09, "HSE06-D3(BJ)": 1.17, "rev-vdW-DF2": 0.95, "RPBE": 0.92}, {"member": "Si, at the two atoms of one dimer (Si–GeH₃ and Si–H)", "note": "Its own record lists a doubt.", "r²SCAN+rVV10": 1.27, "HSE06-D3(BJ)": 1.35, "rev-vdW-DF2": 1.19, "RPBE": 1.1, "ωB97M-V": 1.45}], "agreement": {"margin": 0.03, "all methods but RPBE": {"on_each_member's_sign": {"agree": 2, "disagree": 0}, "on_each_pair's_order": {"agree": 1, "disagree": 0}}, "all methods": {"on_each_member's_sign": {"agree": 2, "disagree": 0}, "on_each_pair's_order": {"agree": 1, "disagree": 0}}, "HSE06-D3(BJ) against r²SCAN+rVV10": {"on_each_member's_sign": {"agree": 2, "disagree": 0}, "on_each_pair's_order": {"agree": 1, "disagree": 0}, "mean_difference": 0.08, "mean_absolute_difference_as_percent_of_the_mean_size": 6.8, "mean_absolute_difference_in_changes_between_members_as_percent_of_their_mean_size": 0.0}, "rev-vdW-DF2 against r²SCAN+rVV10": {"on_each_member's_sign": {"agree": 2, "disagree": 0}, "on_each_pair's_order": {"agree": 1, "disagree": 0}, "mean_difference": -0.11, "mean_absolute_difference_as_percent_of_the_mean_size": 9.3, "mean_absolute_difference_in_changes_between_members_as_percent_of_their_mean_size": 33.3}, "RPBE against r²SCAN+rVV10": {"on_each_member's_sign": {"agree": 2, "disagree": 0}, "on_each_pair's_order": {"agree": 1, "disagree": 0}, "mean_difference": -0.17, "mean_absolute_difference_as_percent_of_the_mean_size": 14.4, "mean_absolute_difference_in_changes_between_members_as_percent_of_their_mean_size": 0.0}}}]}